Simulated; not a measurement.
{"formula": "NaInUCl6", "space_group": "P-31c", "property": "refractive index and optical absorption", "method": {"name": "r²SCAN+U by independent particles, moved to HSE06's gap, without excitons, local fields, phonons or spin–orbit coupling", "program": "dft", "known_error": "We have no test on magnets, and in our tests on 54 other crystals with direct gaps over 1.2 eV, it missed the refractive index measured below the gap by 3% on average."}, "notes": ["In a magnet one shift for all transitions is crude, and those within an ion's own shell, which colour many such crystals, are missing. With uranium, spin–orbit coupling could lower the edge by anything from almost nothing to about 1.2 eV, and no value from this spectrum is corrected for that. If p, d or f levels of uranium form a band edge, spin–orbit coupling mixes them, which can brighten a weak or forbidden transition, though not one that parity forbids. r²SCAN+U misplaces the f levels of uranium, so the transitions from or to them are unreliable.", "Spin–orbit coupling, which is left out, splits a partly filled f shell, and may change the gap and this spectrum markedly.", "The onsets share the error of HSE06's gap. We have no test on such magnets, and in our tests on four magnetic dioxides of actinides HSE06 missed the measured gap by 0.3 eV on average.", "The remaining notes are on the crystal's structure and ground state.", "The ground state's moments on uranium are the spins alone, without the orbital moments that spin–orbit coupling brings. The real moments on uranium, and their order, may be quite different, or they may vanish.", "In our tests on UO₂, CeO₂ and CeF₃, the gap in r²SCAN+U was about 1 to 3 eV too narrow (against the measured gaps in Chen and Kaltsoyannis, J. Phys. Chem. C 126, 11426, 2022; Lukens et al., Chemical Science, 2023; and Itoh et al., Journal of Luminescence, 2009).", "With spin–orbit coupling a gap in r²SCAN+U is usually too narrow, so it needn't be nearer the real one than the gap without.", "r²SCAN+U can choose the wrong magnetic order, or give one to a crystal that really has none."], "caution": "The crystal's structure or ground state is in some doubt; see the notes after the results.", "values": {"refractive_index_at_long_wavelengths": 1.76, "electronic_permittivity": 3.11, "refractive_index_at_589_nm": 1.81, "refractive_index_at_589_nm_by_polarisation": {"across c": 1.81, "along c": 1.82}, "birefringence_at_long_wavelengths": 0.0, "birefringence_at_589_nm": 0.001, "abbe_number": 17, "onset_of_direct_absorption_at_1_per_μm_eV": 2.89, "onset_above_band_gap_eV": 0.15, "onset_of_direct_absorption_at_10_per_μm_eV": 5.27, "direct_absorption_at_589_nm_per_μm": 0, "efficiency_of_an_ideal_solar_cell_0.5_μm_thick_by_direct_absorption_percent": 5.0}, "structure": {"cell": {"a": 7.091, "c": 13.426}, "sites": [["Na", "2c", "1/3", "2/3", 0.25], ["In", "2b", 0, 0, 0], ["U", "2d", "2/3", "1/3", 0.25], ["Cl", "12i", 0.0178, 0.3756, 0.6362]], "relaxed_in": "r²SCAN+U (U = 1 eV on uranium)", "starting_structure": "a calculated one from the Alexandria database"}, "ground_state": {"method": "r²SCAN+U", "program": "dft", "energy_above_hull_meV_per_atom": 58, "magnetic_order": "ferromagnetic", "kind_of_order_is_decided_in_this_method": false}, "notes_on_the_results": {"notes": ["Every transition is moved up by 1.25 eV, which makes the least direct gap 2.81 eV, as in HSE06. The band gap in HSE06 is 2.74 eV, and without phonons nothing is absorbed between the two.", "The transition across r²SCAN+U's least direct gap, at Γ, is weak: its Kane energy 2|p|²/m is 0.05 eV, as a mean over polarisations (0.07 across c and 0.00 along c). That is summed over the 4 transitions within about 0.03 eV of the lowest. The first transition at that point whose mean Kane energy is 1 eV or more lies 2.32 eV higher.", "The polarisations' onsets lie close together: their spread, from where one reaches 1 per μm to where all do, is 0.03 eV.", "Up to 10 eV, the mean ε₂, smoothed by 0.1 eV, has 6 peaks, of which the lowest in energy and the most prominent are 0.35 at 3.0 eV, 3.8 at 6.0 eV, 3.0 at 6.7 eV and 4.5 at 7.9 eV.", "Sunlight (AM1.5G) offers 3.6 mA/cm² above the band gap of 2.74 eV, of which a film 500 nm thick on a mirror, with no reflection at its front, absorbs 2.2 by direct transitions. With only the radiative loss of a perfect absorber with that gap, a film's efficiency would be 5.0%.", "The remaining notes are on the crystal's structure and ground state.", "The magnetic order is undecided, since the lowest states are too close to rank with confidence. The spins lie 7.1 Å or more apart and hardly couple, so they would be paramagnetic at all but the lowest temperatures.", "The gap depends on the order: in r²SCAN+U and on the same k-points, another state, with opposed spins and no net moment, has a gap that is 0.11 eV wider."]}, "run_times": {"this_property": ["HSE06 single point with band energies (18 atoms, 18 k-points, bands at 3 k-points, spin-polarised): 5.9 min on 16 vCPUs (Intel Xeon).", "HSE06 single point with band energies (18 atoms, 18 k-points, bands at 3 k-points, spin-polarised): 3.5 min on 32 vCPUs (Intel Xeon).", "PBEsol+U single point, 2 runs (18 atoms, 2×2×2 k-mesh, spin-polarised): 25 to 33 s each on 4 vCPUs (Intel Xeon).", "PBEsol+U search for the lowest filling of the orbitals (18 atoms, 2×2×2 k-mesh, spin-polarised, light settings): 2.4 min on 4 vCPUs (Intel Xeon).", "r²SCAN+U single point with independent-particle optics, 2 runs (18 atoms, 75 k-points, spin-polarised): 24 s (1 k-point for the optics, 60 empty bands) and 3.8 min (125 empty bands, k·p interpolation between the k-points) on 16 vCPUs (AMD EPYC).", "Together these used 4.8 vCPU-hours."]}}